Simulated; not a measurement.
{"material": "amorphous B₃₀Y₂₆Zr₂₄Si₂₀ oxide", "nominal_atomic_percent": {"B": 11.03, "O": 63.24, "Si": 7.35, "Y": 9.56, "Zr": 8.82}, "how_its_cells_were_made": "The learned potential PET-MAD-S 1.6 cooled 6 melts of about 99 atoms (starting temperature 3900 to 4400 K) at 110 to 120 K/ps, with its pressure corrected to DFT's, to 45% of their starting temperature, and then to 300 K in a few ps. VASP, in r²SCAN+rVV10 without spin, then relaxed each glass's atoms and volume at 0 K. Springs kept the hot anions from pairing. So fast a quench leaves more disorder than a real glass has, and the composition may really crystallise or unmix.", "caution": "Some of these results are doubtful; see the notes after them.", "cells": 6, "density": {"method": "The volume that VASP's r²SCAN+rVV10 gave after the learned potential's quench.", "known_error": "It was 4% from the measured density (root mean square) in 45 oxide glasses and dense films.", "g_per_cm3": 3.97}, "thermal_conductivity": {"method": "Calculated by the harmonic theory of Allen and Feldman, in r²SCAN+rVV10 without spin, by our plane-wave PAW DFT code. That relaxed each cell's atoms again at its volume, to 0.003 eV/Å, and found its force constants by perturbation theory, at 500 eV and Γ. They were interpolated to 4×4×4 wavevectors, with the long-ranged forces of the Born charges. A mode's diffusivity sums its couplings to the others by the heat flux, and we gave that sum's delta function a Gaussian's standard deviation of 1.2 to 1.3 meV, which is four spacings of the lower half of the modes. The modes have Bose–Einstein statistics, and the structure is frozen at every temperature. Anharmonicity, the long free paths of sound waves, any electrons' heat and a film's interfaces are left out.", "known_error": "It usually reads low, and it failed its check on films. For about 55 bulk oxide glasses at room temperature, it gave a median 0.8 of the measured value, and 0.65 to 1.1 for eight in ten. About a quarter of those were measured as diffusivities, which we multiplied by our own heat capacities. For 19 oxide and nitride films the median was 0.8 too, but that range was 0.5 to 1.6, and it predicted the changes between one laboratory's films no better than assuming none. In–Zn and In–Ga–Zn oxides read 0.45 to 0.75, and no oxide of Hf or Zr could be checked. Other temperatures are nearly unchecked, and the cold values can be much lower still, as Si₃N₄'s was at 100 K.", "numerical_tests": "In tests on three to fourteen oxide cells each, other k-points, a higher cutoff or HSE06 moved the value at 300 K by under 2%. Twice the atoms moved Al₂O₃'s by 2%, and SiO₂'s by −1 ± 8%. VASP's force constants, with our own sum, agreed within 3% in two cells.", "cautions": ["Some of these results are doubtful; see the notes after them."], "at_300_k_w_per_m_k": 0.726, "its_standard_error_over_the_cells": 0.01, "by_cell_at_300_k_w_per_m_k": {"1": 0.709, "2": 0.767, "3": 0.69, "4": 0.756, "5": 0.746, "6": 0.689}, "thermal_diffusivity_at_300_k_mm2_per_s": 0.333, "by_temperature_w_per_m_k": {"100 K": 0.401, "150 K": 0.536, "200 K": 0.624, "250 K": 0.684, "300 K": 0.726, "400 K": 0.781, "500 K": 0.814, "600 K": 0.835}, "notes_on_the_results": {"cautions": ["In cell 5, some interpolated modes away from Γ are imaginary, and are left out."]}}, "minimum_thermal_conductivity": {"method": "Cahill and Pohl's formula, for comparison, with the speeds of sound from Voigt's averages of VASP's r²SCAN+rVV10 elastic constants. For those a learned potential proposed how the ions follow a strain.", "known_error": "For about 75 oxides and nitrides, the value at 300 K was a median 1.0 times the measured one, and 0.7 to 1.6 for eight in ten. Such cells' Young's moduli average about a fifth under the measured ones, so the speeds are probably a tenth low.", "longitudinal_and_transverse_speeds_km_per_s": [5.53, 3.0], "at_300_k_w_per_m_k": 1.0, "at_high_temperature_w_per_m_k": 1.2}, "thermodynamics": {"method": "Our harmonic sums over the same r²SCAN+rVV10 modes of our DFT code, at constant volume.", "known_error": "They weren't checked against measurements. They leave out anharmonicity, expansion, the glass transition and the configurational entropy.", "heat_capacity_j_per_g_k": {"100 K": 0.219, "150 K": 0.333, "200 K": 0.423, "250 K": 0.494, "300 K": 0.55, "400 K": 0.63, "500 K": 0.684, "600 K": 0.719}, "vibrational_entropy_at_300_k_j_per_k_and_mole_of_atoms": 16.7, "zero_point_energy_mev_per_atom": 90.7}, "vibrations": {"method": "Our sums over the same harmonic r²SCAN+rVV10 modes and Allen–Feldman diffusivities of our DFT code, with the cells pooled. A participation ratio is 1 where all atoms share a mode's energy equally.", "known_error": "They weren't checked against measurements. In four cells of various glasses, VASP's wavenumbers agreed within about 5 cm⁻¹ (root mean square). So small a cell describes the lowest band poorly, and overstates a localised mode's participation ratio.", "columns": ["per cent of the modes", "their mean diffusivity in mm²/s", "per cent of the conductivity at 300 K", "their mean participation ratio at Γ", "per cent of the infrared intensity at Γ, by the Born charges of every cell"], "by_wavenumber_per_cm": {"0 to 100": [6.5, 0.714, 20.8, 0.27, 0.6], "100 to 200": [16.2, 0.458, 32.3, 0.36, 3.6], "200 to 300": [16.0, 0.323, 21.0, 0.4, 8.8], "300 to 400": [12.6, 0.235, 10.7, 0.35, 10.1], "400 to 500": [9.8, 0.211, 6.5, 0.27, 10.0], "500 to 600": [8.4, 0.208, 4.6, 0.24, 8.7], "600 to 700": [7.1, 0.143, 2.2, 0.2, 5.9], "700 to 800": [4.5, 0.08, 0.6, 0.11, 3.9], "800 to 900": [3.2, 0.054, 0.2, 0.07, 4.9], "900 to 1000": [5.1, 0.089, 0.5, 0.09, 9.0], "1000 to 1100": [3.4, 0.098, 0.3, 0.07, 7.3], "1100 to 1200": [1.7, 0.089, 0.1, 0.05, 4.9], "1200 to 1300": [2.1, 0.093, 0.1, 0.05, 7.0], "1300 to 1400": [1.7, 0.112, 0.1, 0.04, 7.2], "1400 to 1500": [1.4, 0.171, 0.1, 0.04, 6.3], "1500 to 1600": [0.2, 0.111, 0.0, 0.03, 1.2], "1900 to 2000": [0.1, 0.011, 0.0, 0.02, 0.6]}}, "dielectric_response": {"method": "Perturbation theory in r²SCAN+rVV10 by our DFT code, on a shifted 2×2×2 mesh, with the ions' part from the harmonic modes at Γ. One soft mode can dominate that part in a cell, so these are medians over every cell.", "known_error": "These weren't themselves checked against measurements. In 356 oxide cells both constants were a median 2% above those of a method in VASP, whose static constant erred by about 25% against measured oxides. That one was 1.6 to 1.8 times too high for five of nine films with much La or Zr, and only 0.4 to 0.6 of the four highest measured constants, those of Nb₂O₅, SrTa₂O₆, LaLuO₃ and a bismuth borate.", "electronic_dielectric_constant": 3.3, "static_dielectric_constant": 11.7, "mean_born_charges_e": {"B": 2.28, "O": -2.03, "Si": 3.38, "Y": 3.8, "Zr": 4.82}}, "notes_on_the_results": {"caution": ["In these cells, as last relaxed in r²SCAN+rVV10 by our DFT code, boron has only two neighbours within 2 Å at 2 of 65 sites. The learned potential's fast quench often leaves such atoms, which a real glass needn't have. In r²SCAN+rVV10, cells with them typically have a harmonic mode at 1,800 to 2,100 cm⁻¹, which cells without them lack."]}, "run_times": ["r²SCAN+rVV10 relaxation, perturbation theory with a field and Allen–Feldman sums in our DFT code, 6 runs (98 to 103 atoms): 417 to 540 s each on 16 vCPUs (AMD EPYC, Intel Xeon)."]}